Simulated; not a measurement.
{"step": "Ti(NH3)I4* → Ti(NH2)(HI)I3*", "face": "TiN(100)", "about": "Part of a network of reactions for the thermal atomic layer deposition of TiN on itself. The slab was cut from the crystal at rev-vdW-DF2's lattice (a = 4.230 Å), and is 6.4 Å thick, with its lowest 50% of atoms held and N and Ti outermost. In rev-vdW-DF2 it had the lowest surface energy of 6 endings with the film's own formula, of 6 low-index faces that aren't polar, each in its smallest cell. In rev-vdW-DF2's tests of this slab with Cl, CO and an adatom, a finer k-mesh than the energies' moved an energy of adsorption by up to 0.03 eV (1.4%), a wider cell (where the site was the same) by 0.010 eV (0.5%), and more held layers by 0.12 eV (6.2%), where the percentages are of those energies' mean size. Its low work function can bring the program's warning of density in the vacuum, but 7.5 Å more vacuum moved the energies of NH₃, NH₂ and Br by under 0.001 eV (0.1% of their binding). Vibrations are taken on a rigid slab, so by the reduced mass the stretch of a bond to one of its N, other than H's, can be a quarter or more too low.", "method": "Plane-wave PAW DFT in our DFT code. rev-vdW-DF2 made the structures and vibrations, from starts that learned potentials proposed, and r²SCAN+rVV10, optB88-vdW and RPBE are single points on those structures. optB88-vdW is close kin to rev-vdW-DF2, so their agreement shows little, and RPBE has no dispersion, so it binds large fragments too weakly. A star marks what is adsorbed. Each fragment is alone in its cell on a clean face, where a film that grows is crowded and rough. Energies are electronic, with no zero-point energy unless they say so. The slab is Ti48N48, with its lowest 48 atoms held, in a cell of 1.07 nm² by 25 Å, with a dipole correction. Its k-mesh is 2×2 shifted for structures and 3×3 for energies, which are extrapolated from a Gaussian smearing of 0.2 eV. Each energy had a search for lower electronic states. rev-vdW-DF2's also tested for a magnet, and the other methods have spin only where it found one. Wavenumbers are with the slab held still, so by the reduced mass the stretch of a bond to one of its atoms is too low, by up to about half where that atom is much the lighter. Reactants and products are each at their lowest found, and apart, from runs that aren't among those timed here. Atoms count as bonded within 1.22 times the sum of their covalent radii plus 0.1 Å, and hollows of different stacking aren't told apart.", "search": "The learned potential PET-MAD began 18 scans and 40 guesses with the bonds half made, and refined the lowest, which it also tried at 24 other places. Another learned potential climbed from 32 copies of the lowest tops. DFT tried 1 of the lowest paths, and a lower one may exist. Moves between sites and conformers are taken to be faster than the step. One calculator jumped between all these structures, which is the likely cause of any warning on its trajectory's energy.", "known_errors": ["Against 15 barriers of small molecules on Ru, Rh, Ir and NiAl, derived from measurements (three are those of functionals that match molecular beams, one of them RPBE), the mean absolute error was 0.41 eV (46% of the mean size) in rev-vdW-DF2, 0.50 (55%) in r²SCAN+rVV10, 0.35 (39%) in optB88-vdW and 0.16 (18%) in RPBE. On average rev-vdW-DF2 put the 7 from the gas 0.56 eV (77%) too low, the 5 splittings on the surface 0.29 eV (31%) too low and the 3 recombinations 0.28 eV (22%) too high. In rev-vdW-DF2, 29 differences between them of over 0.2 eV (0.87 on average) were 58% off, and 86% had the right sign. So rev-vdW-DF2 missed our pass mark (0.2 eV and 25%, with differences under 50% off and 85% right in sign). RPBE met it. Trends between faces are barely tested. No measured case had a halogen, a precursor or a large ligand, or was on Mo or a silicide.", "In all 26 whole reactions that were checked against tabulated enthalpies (of metal halides, carbonyls and RuO₄), all four methods put the way from the gaseous precursor to the film too far uphill, by a mean 1.6 to 1.9 eV a molecule (47% to 57% of the mean size). Their spread doesn't show this error, and how it's shared among the steps is unknown.", "A random 162 steps were searched again on PET-MAD alone, about three times as hard and from another seed. In rev-vdW-DF2 its top was over 0.1 eV lower (about 14% of a typical barrier) in 24, and that much higher in 11. Only 10 of the lower ones were converged saddles that lead to the products, and those were at most 0.5 eV lower.", "As a test of the program alone, VASP made r²SCAN+rVV10 single points on the same structures for 1099 steps of smaller fragments without spin. Its barriers differed from our DFT code's by a mean 0.004 eV (0.6% of their mean size), and by at most 0.03."], "outcome": "The top is a saddle that was converged on DFT's forces, with a negative curvature along its mode. DFT relaxations from its two sides gave the structures before and after it. Those could stop at 0.05 eV/Å, so either may be a shelf and no true minimum.", "top_above_the_reactants_eV": {"rev-vdW-DF2": 1.35, "r²SCAN+rVV10": 1.52, "optB88-vdW": 1.39, "RPBE": 1.32, "range": "0.20 eV, 14% of their mean size (0.17 eV without RPBE)"}, "reaction_energy_eV": {"rev-vdW-DF2": 2.17, "r²SCAN+rVV10": 2.42, "optB88-vdW": 2.18, "RPBE": 2.13, "range": "0.29 eV, 13% of their mean size (0.25 eV without RPBE)", "signs": "agree"}, "rates": {"about": "By transition-state theory, at kT/h over the highest in free energy of the top and the two sides, with no tunnelling, diffusion or count of equivalent paths. Where two fragments meet, a constant is per site, and is to be multiplied by both coverages. The adsorbate's atoms vibrate harmonically on a rigid slab, with imaginary modes and those under 50 cm⁻¹ raised to that, which understates the entropy of what is loosely bound.", "°C": [200, 300, 400], "backward": "In every method its free energy only falls, so it's at the theory's ceiling of kT/h, about 1e13 per s."}, "in_rev-vdW-DF2": {"apart": {"Ti(NH3)I4*": "Ti to 1 N and 4 Ti; I to 1 Ti (×4)", "Ti(NH2)(HI)I3*": "Ti to 1 N and 4 Ti; I to 1 Ti (×3); N to 1 Ti"}, "along_the_path": {"before": {"eV_against_the_top_on_the_structures_mesh": -0.37, "parting_N6–H7_Å": 1.06, "forming_I2–H7_Å": 2.37, "bonded": "Ti to 1 N and 4 Ti; I to 1 Ti (×3); N to 1 Ti"}, "top": {"eV_against_the_top_on_the_structures_mesh": 0.0, "parting_N6–H7_Å": 1.53, "forming_I2–H7_Å": 1.8, "bonded": "Ti to 1 N and 4 Ti; I to 1 Ti (×3); N to 1 Ti"}, "after": {"eV_against_the_top_on_the_structures_mesh": -0.17, "parting_N6–H7_Å": 2.53, "forming_I2–H7_Å": 1.63, "bonded": "Ti to 1 N and 4 Ti; I to 1 Ti (×3); N to 1 Ti"}}, "at_the_top": {"bonds_to_the_slab_Å": {"Ti1–N(s)": [2.01], "Ti1–Ti(s)": [2.98, 3.08, 3.08, 3.12], "I3–Ti(s)": [2.88], "I4–Ti(s)": [2.85], "I5–Ti(s)": [2.85], "N6–Ti(s)": [2.27]}, "own_bonds_Å": {"Ti1–I2": 3.37, "Ti1–I3": 2.78, "Ti1–I4": 2.78, "Ti1–I5": 2.78, "Ti1–N6": 2.14, "I2–H7": 1.8, "N6–H8": 1.03, "N6–H9": 1.03}, "bader_charge_e": -0.68, "bader_charges_e": {"Ti1": 1.55, "I2": -0.27, "I3": -0.55, "I4": -0.52, "I5": -0.53, "N6": -1.22, "H7": 0.14, "H8": 0.36, "H9": 0.36}, "work_function_eV": {"clean": 3.17, "with_it": 4.72}, "d_band_centre_of_the_bonded_atoms_when_clean_eV": 0.79, "moment_of_the_cell_μB": 0.36, "largest_move_of_a_slab_atom_Å": 0.21, "wavenumbers_cm-1": "418i 27 32 34 44 61 78 80 93 99 103 104 112 180 191 231 282 423 511 589 594 694 1025 1133 1465 3324 3409", "structure_Å": "Ti1 0.00 0.00 2.15; I2 0.92 0.18 5.38; I3 -2.64 -0.54 2.84; I4 0.61 -2.64 2.77; I5 -0.46 2.67 2.77; N6 2.09 0.42 2.28; H7 1.60 0.32 3.72; H8 2.82 -0.28 2.46; H9 2.49 1.35 2.46; Ti(s) -2.22 -0.45 -0.01; Ti(s) -0.51 2.13 -0.02; Ti(s) 2.03 0.41 0.00; Ti(s) 0.34 -2.17 -0.02; N(s) -0.09 -0.02 0.14"}}, "notes": ["Past the top further bonds part, to give Ti(NH2)I3* + HI*, so the path doesn't end at the equation's products, and any backward rate follows only from detailed balance. ", "In rev-vdW-DF2, r²SCAN+rVV10, optB88-vdW, RPBE the top lies below the reactants or the products, so the barrier is only the rise to the higher of those."], "doubts": ["Some of these results are doubtful; see the notes after them."], "notes_on_the_results": {"doubts": ["Ti(NH2)(HI)I3* has a pose 1.05 eV lower in rev-vdW-DF2 that counts as broken, though its Ti–I distance is only 3.66 Å, so its energy depends on where a bond is taken to end."]}, "run_times": ["a search for a fragment's poses with the learned potential PET-MAD (105 atoms): 511 s on 16 vCPUs (AMD EPYC).", "a search for a step's saddles with the learned potential PET-MAD (105 atoms): 2,835 s on 16 vCPUs (AMD EPYC).", "rev-vdW-DF2 search for a saddle and its ends in our DFT code, with the learned potential PET-MAD choosing the steps (105 atoms): 817 s on 16 vCPUs (AMD EPYC).", "rev-vdW-DF2 relaxation of a slab in our DFT code (96 atoms): 72 s on 16 vCPUs (Intel Xeon).", "rev-vdW-DF2 single point on a slab in our DFT code, with a search for lower electronic states, 2 runs (96 atoms): 53 to 339 s each on 16 vCPUs (AMD EPYC, Intel Xeon).", "r²SCAN+rVV10 single point on a slab in our DFT code, with a search for lower electronic states (96 atoms): 141 s on 16 vCPUs (AMD EPYC).", "optB88-vdW single point on a slab in our DFT code, with a search for lower electronic states (96 atoms): 53 s on 16 vCPUs (AMD EPYC).", "RPBE single point on a slab in our DFT code, with a search for lower electronic states (96 atoms): 125 s on 16 vCPUs (Intel Xeon).", "searches for saddles and their ends with a learned potential, and not DFT (105 atoms): 16 s on one shared H100.", "rev-vdW-DF2 single point on a slab in our DFT code, with a search for lower electronic states (105 atoms): 513 s on 32 vCPUs (Intel Xeon).", "r²SCAN+rVV10 single point on a slab in our DFT code, with a search for lower electronic states (105 atoms): 454 s on 32 vCPUs (Intel Xeon).", "optB88-vdW single point on a slab in our DFT code, with a search for lower electronic states (105 atoms): 383 s on 32 vCPUs (Intel Xeon).", "RPBE single point on a slab in our DFT code, with a search for lower electronic states (105 atoms): 385 s on 32 vCPUs (Intel Xeon).", "rev-vdW-DF2 force constants of an adsorbate by finite differences in our DFT code, 2 runs (105 atoms): 725 to 991 s each on 16 vCPUs (AMD EPYC, Intel Xeon)."]}